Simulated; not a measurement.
{"material": "amorphous Si₀.₈Ga₀.₂O₁.₉ on GaAs", "family": "amorphous insulators on silicon, germanium and other cubic channels", "design": {"channel": "GaAs", "host": "Si", "guest": "Ga", "share": 0.2, "nitrogen": 0}, "what": "one periodic stack of amorphous Si₀.₈Ga₀.₂O₁.₉ and GaAs(001), with two interfaces", "formula": "Ga58As40O107Si40", "method": "A stack is periodic, with two abrupt interfaces on GaAs(001), and has no native oxide, interlayer, hydrogen or fixed charge. Both of the channel's faces end in Ga. The insulator has just enough extra anions to take the electrons of the faces' cut bonds. The insulator was melted and quenched between the faces by the learned potential PET-MAD, with every mass set to 25 u, under restraints that keep the channel whole, its back bonds free of anions, the anions apart and the film unpolarised. Then r²SCAN relaxed it for up to about eight steps at one k-point, with the channel's inner planes held, and lined up the two sides by the potentials at their atoms. The insulator's edges are medians over 6 cells of the glass alone, which PET-MAD quenched and r²SCAN relaxed. They are from PBE0 with 1/ε∞ of exact exchange, in one snapshot of PET-MAD's zero-point and 300 K vibrations. The channel's edges are HSE06's at r²SCAN's lattice, with the valence edge raised as spin–orbit coupling raises r²SCAN's. The code is our DFT code, but for the channel's lattice and spin–orbit shift and the glass's ε∞, which are VASP's.", "check_against_measurements": {"summary": "This method failed its check, against internal photoemission from one group on 12 channels and photoemission from seven groups on silicon. Between channels, a change in the insulator's conduction edge over the channel's valence edge was 0.68 eV off (root mean square), where 0.5 was allowed and predicting no change gives 0.70. A change of insulator was 0.69 eV off for electrons, against 0.64, and 0.87 for holes, against 0.92. Without silica, both were about twice as far off as predicting no change. Against internal photoemission, the conduction edges of insulators other than silica lay 0.5 eV too low on silicon, on average, and 0.5 eV too high on germanium. Barriers for holes were 0.7 eV too high on average, and Al₂O₃'s and HfO₂'s on silicon 0.9 to 2.3 eV too high. Nine of the alloy channels weren't compared, SiGe among them. The channel's gap, which the barrier for electrons subtracts, is unchecked, as are the density, the permittivity and the bonds.", "properties": {}}, "caveats": ["The potential feels no long-range field, and it sets where the ions near the interface end up, and so the interface's dipole. Melting eight pairs again in r²SCAN moved their mean barriers by up to 0.7 eV, and the standard errors leave that out.", "A stack has a gap if r²SCAN gives it over 0.3 eV at its one k-point. The others are averaged in, and the mean is unsound if they are the majority.", "By our own rule, a cell is partly crystallised if its cations' strongest Bragg peak is over half a perfect crystal's. Glassy ones have 0.15 to 0.4 of it, and some lie between.", "The hybrid's gaps of these glasses can miss those of real films by about 2 eV either way. Silica's is 9.9 eV against a measured 8.9 (Afanas'ev and Stesmans, 2000)."], "this_stack": {"electron_barrier_ev": 2.204, "hole_barrier_ev": 4.784, "r2scan_gap_at_one_k_point_ev": 1.772}, "mean_of_all_stacks": {"electron_barrier_ev": 2.78, "hole_barrier_ev": 4.208, "percent_with_a_gap": 90.0}, "partly_crystallised": false, "strongest_bragg_peak_of_the_cations": 0.219, "mean_atom_of_the_channel_faces": {"bonds_to_insulator_anions": 2.125, "bonds_to_insulator_cations": 0.125, "bonds_along_the_face": 0.0, "share_with_under_four_bonds": 0.0}, "largest_force_left_ev_angstrom": 0.029, "quench_ps": 13.8, "structure_from_learned_potential": {"lattice_angstrom": [[11.336, 0.0, 0.0], [0.0, 11.336, 0.0], [0.0, 0.0, 32.663]], "sites_fractional": [["Ga", 0.9941, 0.0016, 0.4233], ["Ga", 0.2722, 0.2582, 0.4337], ["Ga", 0.0134, 0.5277, 0.4299], ["Ga", 0.2381, 0.7494, 0.4309], ["Ga", 0.4941, 0.9814, 0.4305], ["Ga", 0.7528, 0.2709, 0.435], ["Ga", 0.4858, 0.4886, 0.4354], ["Ga", 0.7716, 0.7932, 0.4358], ["As", 0.1259, 0.3742, 0.3932], ["As", 0.383, 0.1266, 0.3905], ["As", 0.1285, 0.8797, 0.3859], ["As", 0.3751, 0.6262, 0.3918], ["As", 0.6265, 0.3866, 0.39], ["As", 0.8654, 0.1357, 0.3891], ["As", 0.6307, 0.8776, 0.3873], ["As", 0.8671, 0.6356, 0.3919], ["Ga", 0.0014, 0.2524, 0.3475], ["Ga", 0.2539, 0.0053, 0.346], ["Ga", 0.9985, 0.7504, 0.3468], ["Ga", 0.2517, 0.5009, 0.3481], ["Ga", 0.5062, 0.2565, 0.3472], ["Ga", 0.7511, 0.0045, 0.3453], ["Ga", 0.5017, 0.7474, 0.3475], ["Ga", 0.7501, 0.5074, 0.347], ["As", 0.125, 0.125, 0.3037], ["As", 0.375, 0.375, 0.3037], ["As", 0.125, 0.625, 0.3037], ["As", 0.375, 0.875, 0.3037], ["As", 0.625, 0.125, 0.3037], ["As", 0.875, 0.375, 0.3037], ["As", 0.625, 0.625, 0.3037], ["As", 0.875, 0.875, 0.3037], ["Ga", 0.0, 0.0, 0.2603], ["Ga", 0.25, 0.25, 0.2603], ["Ga", 0.0, 0.5, 0.2603], ["Ga", 0.25, 0.75, 0.2603], ["Ga", 0.5, 0.0, 0.2603], ["Ga", 0.75, 0.25, 0.2603], ["Ga", 0.5, 0.5, 0.2603], ["Ga", 0.75, 0.75, 0.2603], ["As", 0.125, 0.375, 0.2169], ["As", 0.375, 0.125, 0.2169], ["As", 0.125, 0.875, 0.2169], ["As", 0.375, 0.625, 0.2169], ["As", 0.625, 0.375, 0.2169], ["As", 0.875, 0.125, 0.2169], ["As", 0.625, 0.875, 0.2169], ["As", 0.875, 0.625, 0.2169], ["Ga", 0.0, 0.25, 0.1735], ["Ga", 0.25, 0.0, 0.1735], ["Ga", 0.0, 0.75, 0.1735], ["Ga", 0.25, 0.5, 0.1735], ["Ga", 0.5, 0.25, 0.1735], ["Ga", 0.75, 0.0, 0.1735], ["Ga", 0.5, 0.75, 0.1735], ["Ga", 0.75, 0.5, 0.1735], ["As", 0.125, 0.125, 0.1302], ["As", 0.375, 0.375, 0.1302], ["As", 0.125, 0.625, 0.1302], ["As", 0.375, 0.875, 0.1302], ["As", 0.625, 0.125, 0.1302], ["As", 0.875, 0.375, 0.1302], ["As", 0.625, 0.625, 0.1302], ["As", 0.875, 0.875, 0.1302], ["Ga", 0.995, 0.0026, 0.0883], ["Ga", 0.2459, 0.2585, 0.0854], ["Ga", 0.0118, 0.4894, 0.087], ["Ga", 0.2593, 0.7473, 0.0879], ["Ga", 0.4951, 0.0015, 0.0831], ["Ga", 0.7447, 0.2562, 0.0891], ["Ga", 0.5066, 0.489, 0.0848], ["Ga", 0.7505, 0.753, 0.0848], ["As", 0.1381, 0.3851, 0.0392], ["As", 0.3759, 0.1407, 0.0394], ["As", 0.1404, 0.8909, 0.0473], ["As", 0.3905, 0.6288, 0.0438], ["As", 0.6446, 0.378, 0.0391], ["As", 0.861, 0.1274, 0.0491], ["As", 0.6284, 0.8814, 0.0373], ["As", 0.8869, 0.6209, 0.0455], ["Ga", 0.9894, 0.2552, 0.0103], ["Ga", 0.2133, 0.0496, 0.9994], ["Ga", 0.0309, 0.7444, 0.0111], ["Ga", 0.2767, 0.6092, 0.9817], ["Ga", 0.5258, 0.2496, 0.994], ["Ga", 0.7305, 0.0383, 0.9966], ["Ga", 0.5339, 0.732, 0.9936], ["Ga", 0.8174, 0.4679, 0.9957], ["O", 0.9231, 0.3862, 0.5465], ["O", 0.9656, 0.3355, 0.6248], ["O", 0.8834, 0.7705, 0.5751], ["O", 0.6876, 0.1474, 0.5357], ["Ga", 0.4502, 0.4849, 0.6577], ["Si", 0.3021, 0.7528, 0.7975], ["O", 0.0489, 0.8948, 0.958], ["O", 0.1058, 0.0469, 0.6424], ["Ga", 0.7006, 0.9713, 0.8325], ["O", 0.3454, 0.3627, 0.5476], ["O", 0.5598, 0.4569, 0.5491], ["O", 0.8407, 0.4004, 0.8485], ["O", 0.801, 0.7285, 0.8961], ["O", 0.6089, 0.1177, 0.9647], ["O", 0.6049, 0.6223, 0.7656], ["Si", 0.292, 0.3764, 0.5023], ["O", 0.4581, 0.7668, 0.8831], ["O", 0.7458, 0.336, 0.5954], ["Si", 0.2843, 0.1596, 0.9201], ["O", 0.2985, 0.9229, 0.6315], ["O", 0.8433, 0.0034, 0.959], ["O", 0.2405, 0.2384, 0.4938], ["Si", 0.8237, 0.3721, 0.7261], ["Si", 0.7363, 0.6298, 0.9263], ["O", 0.0373, 0.8611, 0.5257], ["Si", 0.7039, 0.4176, 0.8644], ["O", 0.4587, 0.7923, 0.5142], ["Si", 0.8788, 0.4347, 0.5027], ["O", 0.2702, 0.7679, 0.7482], ["O", 0.6592, 0.1982, 0.6525], ["Si", 0.9572, 0.9465, 0.4986], ["O", 0.6249, 0.2335, 0.4651], ["O", 0.0313, 0.7829, 0.891], ["O", 0.2769, 0.5016, 0.9434], ["O", 0.1302, 0.6938, 0.966], ["O", 0.631, 0.6883, 0.9523], ["O", 0.6813, 0.7863, 0.4807], ["O", 0.6514, 0.8116, 0.6223], ["O", 0.5072, 0.4198, 0.7605], ["O", 0.3824, 0.3862, 0.8862], ["O", 0.3763, 0.378, 0.4598], ["O", 0.4663, 0.1813, 0.5211], ["Si", 0.4047, 0.2015, 0.7069], ["O", 0.0026, 0.1946, 0.8391], ["Si", 0.379, 0.0373, 0.6244], ["O", 0.7446, 0.021, 0.6002], ["O", 0.9752, 0.528, 0.4855], ["O", 0.4326, 0.8084, 0.8073], ["O", 0.6216, 0.9054, 0.5509], ["O", 0.6909, 0.5187, 0.8988], ["O", 0.2123, 0.8431, 0.8206], ["O", 0.2539, 0.0436, 0.9455], ["Si", 0.3084, 0.1979, 0.7962], ["O", 0.1395, 0.8443, 0.6843], ["O", 0.8239, 0.68, 0.7493], ["Ga", 0.482, 0.2782, 0.8653], ["O", 0.276, 0.2742, 0.9489], ["O", 0.2485, 0.8249, 0.9129], ["O", 0.9645, 0.3438, 0.7253], ["Ga", 0.5319, 0.0406, 0.9199], ["O", 0.0851, 0.6567, 0.5541], ["O", 0.8959, 0.1728, 0.5728], ["O", 0.6133, 0.436, 0.6522], ["O", 0.8496, 0.9927, 0.5257], ["O", 0.8896, 0.3369, 0.9781], ["O", 0.4004, 0.502, 0.6073], ["Si", 0.1479, 0.8308, 0.7335], ["Si", 0.631, 0.9346, 0.5996], ["O", 0.0915, 0.8393, 0.6051], ["O", 0.367, 0.8893, 0.4479], ["Si", 0.3434, 0.8591, 0.4968], ["O", 0.2006, 0.1823, 0.8812], ["O", 0.4227, 0.1511, 0.9022], ["O", 0.7525, 0.2502, 0.7219], ["Si", 0.3883, 0.8108, 0.9234], ["Si", 0.6878, 0.695, 0.7348], ["O", 0.1396, 0.96, 0.755], ["O", 0.7507, 0.4413, 0.7608], ["O", 0.3569, 0.1274, 0.6654], ["Si", 0.9717, 0.4603, 0.8476], ["O", 0.7555, 0.5039, 0.5093], ["Si", 0.9101, 0.7735, 0.7724], ["Si", 0.5875, 0.1409, 0.5001], ["Si", 0.8853, 0.31, 0.586], ["O", 0.0371, 0.9786, 0.8285], ["O", 0.7295, 0.0282, 0.7034], ["O", 0.6718, 0.0251, 0.781], ["O", 0.8663, 0.3392, 0.4663], ["O", 0.548, 0.5655, 0.4788], ["O", 0.6523, 0.8312, 0.7319], ["O", 0.031, 0.4834, 0.8026], ["Ga", 0.026, 0.3398, 0.6751], ["O", 0.0039, 0.0608, 0.9042], ["O", 0.8591, 0.9032, 0.7592], ["O", 0.3929, 0.7157, 0.9605], ["Si", 0.3938, 0.4514, 0.7327], ["Si", 0.0224, 0.7781, 0.5668], ["O", 0.6378, 0.6749, 0.5457], ["O", 0.8999, 0.8841, 0.4554], ["O", 0.9091, 0.7576, 0.8218], ["Si", 0.7946, 0.0818, 0.5587], ["Si", 0.67, 0.1557, 0.6999], ["O", 0.2078, 0.4842, 0.4998], ["O", 0.5347, 0.1546, 0.7162], ["Si", 0.6235, 0.4866, 0.7788], ["O", 0.6547, 0.8136, 0.8296], ["O", 0.2786, 0.6182, 0.8111], ["Si", 0.726, 0.5336, 0.6611], ["O", 0.2649, 0.4423, 0.7503], ["Si", 0.1599, 0.967, 0.8045], ["O", 0.7706, 0.5742, 0.6176], ["Si", 0.5223, 0.8339, 0.8454], ["Si", 0.9603, 0.067, 0.8569], ["Si", 0.1212, 0.2638, 0.8524], ["O", 0.2999, 0.9711, 0.5224], ["O", 0.3054, 0.1273, 0.592], ["O", 0.0537, 0.1126, 0.9822], ["O", 0.0744, 0.3853, 0.8716], ["O", 0.5691, 0.0136, 0.4781], ["Si", 0.1549, 0.9117, 0.641], ["O", 0.1768, 0.3071, 0.6638], ["Si", 0.637, 0.3099, 0.6243], ["Ga", 0.1883, 0.4938, 0.7953], ["O", 0.5563, 0.9755, 0.8656], ["Ga", 0.196, 0.1742, 0.6371], ["O", 0.4333, 0.2269, 0.8155], ["O", 0.6249, 0.4702, 0.8267], ["O", 0.2526, 0.0736, 0.8106], ["O", 0.4596, 0.9178, 0.9441], ["Ga", 0.7487, 0.714, 0.5938], ["O", 0.0388, 0.7536, 0.7519], ["O", 0.4782, 0.3699, 0.9609], ["O", 0.4166, 0.5634, 0.7027], ["Si", 0.4527, 0.4064, 0.5755], ["O", 0.5099, 0.2982, 0.6023], ["O", 0.1139, 0.6475, 0.4446], ["O", 0.961, 0.5814, 0.8717], ["O", 0.2066, 0.2976, 0.812], ["Ga", 0.323, 0.1252, 0.5315], ["O", 0.6391, 0.2938, 0.8749], ["O", 0.3198, 0.1906, 0.7458], ["Si", 0.7276, 0.9475, 0.7451], ["Si", 0.9803, 0.023, 0.9506], ["O", 0.8193, 0.4508, 0.6839], ["O", 0.8357, 0.5778, 0.9561], ["Si", 0.6253, 0.5473, 0.5191], ["O", 0.2448, 0.7564, 0.4896], ["O", 0.4077, 0.3442, 0.6945], ["Si", 0.5991, 0.7994, 0.5195], ["Si", 0.921, 0.716, 0.8693], ["O", 0.673, 0.6347, 0.6894], ["O", 0.8233, 0.0394, 0.8561], ["Si", 0.1177, 0.7976, 0.9292], ["Ga", 0.1279, 0.6234, 0.5025], ["O", 0.0362, 0.0448, 0.4753], ["Si", 0.3574, 0.3892, 0.935], ["O", 0.5124, 0.0069, 0.6143]]}, "structure_after_r2scan": {"lattice_angstrom": [[11.336, 0.0, 0.0], [0.0, 11.336, 0.0], [0.0, 0.0, 32.663]], "sites_fractional": [["Ga", 0.9906, 0.9952, 0.4257], ["Ga", 0.2696, 0.2483, 0.4315], ["Ga", 0.0082, 0.518, 0.43], ["Ga", 0.2337, 0.7389, 0.4313], ["Ga", 0.493, 0.9718, 0.4308], ["Ga", 0.7422, 0.2619, 0.4369], ["Ga", 0.4831, 0.4821, 0.4362], ["Ga", 0.7685, 0.7838, 0.436], ["As", 0.1221, 0.3668, 0.3933], ["As", 0.3845, 0.1188, 0.3903], ["As", 0.1264, 0.876, 0.3877], ["As", 0.3736, 0.6207, 0.3925], ["As", 0.6254, 0.3837, 0.3909], ["As", 0.8618, 0.1299, 0.3914], ["As", 0.6297, 0.8709, 0.3873], ["As", 0.8662, 0.6309, 0.3919], ["Ga", 0.9964, 0.2469, 0.3477], ["Ga", 0.2515, 0.0016, 0.3462], ["Ga", 0.9972, 0.7488, 0.3469], ["Ga", 0.2486, 0.4966, 0.3482], ["Ga", 0.5047, 0.2541, 0.3474], ["Ga", 0.7492, 0.0014, 0.3457], ["Ga", 0.4985, 0.7439, 0.3472], ["Ga", 0.7487, 0.5043, 0.3468], ["As", 0.125, 0.125, 0.3037], ["As", 0.375, 0.375, 0.3037], ["As", 0.125, 0.625, 0.3037], ["As", 0.375, 0.875, 0.3037], ["As", 0.625, 0.125, 0.3037], ["As", 0.875, 0.375, 0.3037], ["As", 0.625, 0.625, 0.3037], ["As", 0.875, 0.875, 0.3037], ["Ga", 0.0, 0.0, 0.2603], ["Ga", 0.25, 0.25, 0.2603], ["Ga", 0.0, 0.5, 0.2603], ["Ga", 0.25, 0.75, 0.2603], ["Ga", 0.5, 0.0, 0.2603], ["Ga", 0.75, 0.25, 0.2603], ["Ga", 0.5, 0.5, 0.2603], ["Ga", 0.75, 0.75, 0.2603], ["As", 0.125, 0.375, 0.2169], ["As", 0.375, 0.125, 0.2169], ["As", 0.125, 0.875, 0.2169], ["As", 0.375, 0.625, 0.2169], ["As", 0.625, 0.375, 0.2169], ["As", 0.875, 0.125, 0.2169], ["As", 0.625, 0.875, 0.2169], ["As", 0.875, 0.625, 0.2169], ["Ga", 0.0, 0.25, 0.1735], ["Ga", 0.25, 0.0, 0.1735], ["Ga", 0.0, 0.75, 0.1735], ["Ga", 0.25, 0.5, 0.1735], ["Ga", 0.5, 0.25, 0.1735], ["Ga", 0.75, 0.0, 0.1735], ["Ga", 0.5, 0.75, 0.1735], ["Ga", 0.75, 0.5, 0.1735], ["As", 0.125, 0.125, 0.1302], ["As", 0.375, 0.375, 0.1302], ["As", 0.125, 0.625, 0.1302], ["As", 0.375, 0.875, 0.1302], ["As", 0.625, 0.125, 0.1302], ["As", 0.875, 0.375, 0.1302], ["As", 0.625, 0.625, 0.1302], ["As", 0.875, 0.875, 0.1302], ["Ga", 0.9956, 0.0009, 0.0887], ["Ga", 0.2477, 0.2579, 0.0846], ["Ga", 0.0122, 0.4894, 0.0867], ["Ga", 0.2588, 0.7463, 0.0885], ["Ga", 0.496, 0.9987, 0.0835], ["Ga", 0.7453, 0.2551, 0.0887], ["Ga", 0.5072, 0.4877, 0.0852], ["Ga", 0.7492, 0.7521, 0.0853], ["As", 0.1368, 0.3834, 0.038], ["As", 0.3736, 0.1331, 0.0396], ["As", 0.1362, 0.8835, 0.0478], ["As", 0.3866, 0.6245, 0.0452], ["As", 0.6409, 0.3738, 0.0384], ["As", 0.8607, 0.1224, 0.0492], ["As", 0.6246, 0.8738, 0.0377], ["As", 0.8818, 0.6182, 0.0462], ["Ga", 0.989, 0.2481, 0.0096], ["Ga", 0.2096, 0.0381, 0.0011], ["Ga", 0.0231, 0.7408, 0.011], ["Ga", 0.2675, 0.5877, 0.985], ["Ga", 0.5217, 0.2389, 0.9946], ["Ga", 0.7274, 0.0294, 0.9983], ["Ga", 0.526, 0.7247, 0.9935], ["Ga", 0.8146, 0.4621, 0.9973], ["O", 0.916, 0.3801, 0.5492], ["O", 0.9617, 0.3259, 0.6269], ["O", 0.8838, 0.7446, 0.5761], ["O", 0.7001, 0.1375, 0.5314], ["Ga", 0.4368, 0.4587, 0.6591], ["Si", 0.2936, 0.7274, 0.7996], ["O", 0.0411, 0.8763, 0.9596], ["O", 0.1024, 0.0194, 0.6449], ["Ga", 0.6906, 0.951, 0.8339], ["O", 0.3568, 0.3452, 0.5442], ["O", 0.5637, 0.4501, 0.5566], ["O", 0.8331, 0.3807, 0.8519], ["O", 0.7936, 0.7082, 0.8948], ["O", 0.6024, 0.1025, 0.9658], ["O", 0.595, 0.6031, 0.7677], ["Si", 0.2928, 0.3601, 0.5008], ["O", 0.45, 0.7459, 0.8844], ["O", 0.743, 0.3148, 0.5989], ["Si", 0.2792, 0.1412, 0.9215], ["O", 0.2968, 0.9002, 0.6318], ["O", 0.8398, 0.9903, 0.9611], ["O", 0.2462, 0.2205, 0.493], ["Si", 0.8127, 0.3526, 0.7282], ["Si", 0.7301, 0.6157, 0.9274], ["O", 0.0351, 0.8355, 0.5252], ["Si", 0.6962, 0.4002, 0.8672], ["O", 0.4583, 0.7808, 0.5149], ["Si", 0.8726, 0.4225, 0.5043], ["O", 0.2615, 0.7387, 0.7503], ["O", 0.6484, 0.1828, 0.6565], ["Si", 0.9571, 0.9284, 0.5002], ["O", 0.6093, 0.2235, 0.4652], ["O", 0.0239, 0.7625, 0.8927], ["O", 0.2699, 0.4864, 0.9442], ["O", 0.1239, 0.6784, 0.9682], ["O", 0.6255, 0.6784, 0.9528], ["O", 0.6802, 0.7663, 0.4813], ["O", 0.6583, 0.8051, 0.6232], ["O", 0.5039, 0.3973, 0.7632], ["O", 0.3724, 0.3672, 0.8863], ["O", 0.3715, 0.3676, 0.4576], ["O", 0.4728, 0.15, 0.5272], ["Si", 0.3968, 0.1751, 0.7087], ["O", 0.9955, 0.1698, 0.8397], ["Si", 0.3745, 0.0169, 0.6246], ["O", 0.737, 0.0201, 0.6002], ["O", 0.97, 0.5125, 0.4856], ["O", 0.4233, 0.7853, 0.8089], ["O", 0.6228, 0.8939, 0.551], ["O", 0.685, 0.4981, 0.9028], ["O", 0.2034, 0.8188, 0.822], ["O", 0.2534, 0.0257, 0.9477], ["Si", 0.2991, 0.1731, 0.7976], ["O", 0.1406, 0.8152, 0.6845], ["O", 0.813, 0.6586, 0.7506], ["Ga", 0.4733, 0.2585, 0.8665], ["O", 0.2683, 0.2575, 0.9494], ["O", 0.2413, 0.8088, 0.9142], ["O", 0.9536, 0.3243, 0.7268], ["Ga", 0.5248, 0.0208, 0.9221], ["O", 0.087, 0.634, 0.5544], ["O", 0.8993, 0.1621, 0.5739], ["O", 0.6021, 0.4174, 0.6528], ["O", 0.8563, 0.9719, 0.5309], ["O", 0.8875, 0.3321, 0.9791], ["O", 0.3836, 0.4709, 0.6092], ["Si", 0.1421, 0.8029, 0.7337], ["Si", 0.6307, 0.9249, 0.5994], ["O", 0.0898, 0.8143, 0.6055], ["O", 0.3654, 0.8816, 0.4491], ["Si", 0.342, 0.8451, 0.4972], ["O", 0.1944, 0.1586, 0.8826], ["O", 0.4176, 0.1328, 0.904], ["O", 0.7406, 0.2305, 0.7264], ["Si", 0.3806, 0.7897, 0.9247], ["Si", 0.6768, 0.6751, 0.7363], ["O", 0.1332, 0.932, 0.7554], ["O", 0.7451, 0.4237, 0.7638], ["O", 0.3514, 0.1027, 0.6671], ["Si", 0.9654, 0.4367, 0.8507], ["O", 0.7509, 0.4953, 0.5111], ["Si", 0.9026, 0.75, 0.7728], ["Si", 0.5885, 0.1254, 0.5002], ["Si", 0.8827, 0.2984, 0.5877], ["O", 0.0272, 0.9536, 0.8284], ["O", 0.7239, 0.0093, 0.7054], ["O", 0.6659, 0.0051, 0.7825], ["O", 0.8546, 0.3201, 0.471], ["O", 0.5345, 0.5454, 0.4841], ["O", 0.6434, 0.812, 0.7337], ["O", 0.0267, 0.457, 0.8059], ["Ga", 0.0184, 0.3152, 0.6772], ["O", 0.9986, 0.0361, 0.9043], ["O", 0.8516, 0.8804, 0.7609], ["O", 0.3839, 0.6947, 0.9615], ["Si", 0.3903, 0.426, 0.735], ["Si", 0.0217, 0.7541, 0.5667], ["O", 0.6341, 0.6646, 0.5477], ["O", 0.8953, 0.8749, 0.4567], ["O", 0.9069, 0.7313, 0.822], ["Si", 0.7978, 0.0719, 0.5587], ["Si", 0.6609, 0.1358, 0.7031], ["O", 0.2022, 0.4627, 0.5016], ["O", 0.5259, 0.1278, 0.7196], ["Si", 0.6177, 0.4683, 0.7814], ["O", 0.6457, 0.793, 0.8308], ["O", 0.2706, 0.5938, 0.8145], ["Si", 0.7136, 0.5148, 0.6625], ["O", 0.263, 0.4172, 0.754], ["Si", 0.1509, 0.9415, 0.8049], ["O", 0.761, 0.5597, 0.6201], ["Si", 0.5133, 0.8132, 0.8468], ["Si", 0.9527, 0.0422, 0.8573], ["Si", 0.1128, 0.2389, 0.8542], ["O", 0.2961, 0.9535, 0.5245], ["O", 0.2991, 0.1082, 0.5933], ["O", 0.0507, 0.0995, 0.9818], ["O", 0.0647, 0.3579, 0.875], ["O", 0.5754, 0.9985, 0.4777], ["Si", 0.1535, 0.8856, 0.6414], ["O", 0.1678, 0.2756, 0.6678], ["Si", 0.6306, 0.2902, 0.6261], ["Ga", 0.1841, 0.4666, 0.7986], ["O", 0.5463, 0.9545, 0.867], ["Ga", 0.1898, 0.1483, 0.6381], ["O", 0.4234, 0.2023, 0.8174], ["O", 0.6199, 0.4571, 0.8296], ["O", 0.2416, 0.0494, 0.8118], ["O", 0.4561, 0.8948, 0.9459], ["Ga", 0.7451, 0.6985, 0.5946], ["O", 0.0293, 0.7284, 0.751], ["O", 0.47, 0.356, 0.9611], ["O", 0.4089, 0.5373, 0.7046], ["Si", 0.4515, 0.3876, 0.5766], ["O", 0.5064, 0.2762, 0.6026], ["O", 0.1122, 0.6338, 0.4456], ["O", 0.9584, 0.5592, 0.8743], ["O", 0.1984, 0.2739, 0.8141], ["Ga", 0.3223, 0.108, 0.5308], ["O", 0.6297, 0.2766, 0.8766], ["O", 0.3102, 0.1657, 0.7474], ["Si", 0.7211, 0.927, 0.7466], ["Si", 0.9763, 0.0072, 0.9516], ["O", 0.8035, 0.4292, 0.6858], ["O", 0.8322, 0.5723, 0.9577], ["Si", 0.6206, 0.5349, 0.5223], ["O", 0.2468, 0.7395, 0.4901], ["O", 0.4025, 0.3181, 0.6972], ["Si", 0.5984, 0.7874, 0.5197], ["Si", 0.9165, 0.6932, 0.87], ["O", 0.6601, 0.6145, 0.6914], ["O", 0.8154, 0.0159, 0.8573], ["Si", 0.1112, 0.7787, 0.9306], ["Ga", 0.1284, 0.6053, 0.5024], ["O", 0.0359, 0.0295, 0.4785], ["Si", 0.3489, 0.3732, 0.9352], ["O", 0.5086, 0.9894, 0.615]]}, "definitions": "The barrier for holes is the channel's valence edge less the insulator's, and that for electrons is the insulator's conduction edge less the channel's. By our own rule, the glass's valence edge passes over one filled level for every 20 anions, which in oxides usually puts it 0.2 to 0.7 eV under the highest, and with nitrogen can put it further. Its conduction edge passes over up to as many empty levels that are spread over fewer than ten atoms.", "run_times": ["r²SCAN and HSE06 on the channel's crystal in our DFT code (8 atoms): 46 s on 16 vCPUs (Intel Xeon).", "melt, quench and vibrations of the glass with PET-MAD, 6 runs (116 atoms): 928 to 2,333 s each on 4 vCPUs (AMD EPYC, Intel Xeon).", "r²SCAN relaxation of the glass in our DFT code, 6 runs (116 atoms): 116 to 770 s each on 16 vCPUs (AMD EPYC, Intel Xeon).", "levels of the glass in our DFT code, once with HSE06 and twice with dielectric-dependent PBE0, 6 runs (116 atoms): 387 to 1,150 s each on 16 vCPUs (AMD EPYC, Intel Xeon).", "melt and quench of the insulator on the channel with PET-MAD, 10 runs (245 atoms): 546 to 1,340 s each on 16 vCPUs (AMD EPYC, Intel Xeon).", "r²SCAN relaxation of the stack in our DFT code, 10 runs (245 atoms): 225 to 753 s each on 16 vCPUs (AMD EPYC, Intel Xeon)."]}